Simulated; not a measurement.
{"formula": "La2AuZnGe2", "space_group": "Pmm2", "property": "orbital make-up of the electronic states", "method": {"name": "r²SCAN, with Löwdin's projections of the states", "program": "our DFT code", "known_error": "In our tests on 61 crystals, our DFT code and VASP agreed within 0.05 eV on a centre and 1 point on a share nine times in ten, but another choice of orbitals often changes a share by 10 to 60% of itself, and typically moves a centre by 0.1 eV, or by 0.3 for an early metal's d and 0.7 for a metal's p."}, "notes": ["Our DFT code projects the states on free atoms' orbitals, made orthogonal by Löwdin's method, and our own script averages over energy, so counts and shares are approximate.", "A shell's centre is the mean energy of the middle 80% of its filled states, over all its element's atoms, and its marks are the means around their 10% and 90% points. Its count includes its share of the bonds, so a formally empty shell has one too.", "In our tests against measurement (in arXiv:1505.05245 and arXiv:2007.11150), r²SCAN put the d states of Zn and Cd 1.6 to 3.2 eV too high.", "Energies are from the Fermi level, and states are counted down to −12 eV, or −17 for La 5d, Zn 3d, Ge 4s and Ge 4p. A shell may have gaps between its marks, so its centre is a mean and needn't be a level. Weight in a distant band can pull a mark far out, and the centre too.", "Densities of states are of both spins, and are converged to about 5%, except beside narrow peaks and in dips. Those at the Fermi level are averaged over about 0.1 eV, so beside a steep edge they take in its tail.", "The rest of the states lies in shells that aren't named, such as most elements' outer s, or in no orbital, as between the atoms. Most metals' empty p shells aren't projected on, so their neighbours' counts and shares take in part of that weight.", "The d shell of La is wide enough to take in part of the neighbours' states, so its weight in the filled states and at the Fermi level can be too high.", "The f shell of La is empty in the free atom, so its count is mixed in from other states, and its weight in the filled states and at the Fermi level depends much on the projection.", "These states are calculated without spin–orbit coupling, which would split Au 5d."], "caution": "The crystal's structure or ground state is in some doubt; see the notes after the results.", "structure": {"cell": {"a": 4.333, "b": 4.35, "c": 7.554}, "sites": [["La", "1a", 0, 0, 0], ["La", "1b", 0, 0.5, 0.4914], ["Au", "1c", 0.5, 0, 0.3329], ["Zn", "1d", 0.5, 0.5, 0.8289], ["Ge", "1c", 0.5, 0, 0.6722], ["Ge", "1d", 0.5, 0.5, 0.1537]], "relaxed_in": "r²SCAN", "starting_structure": "a calculated one, made by putting other elements into a structure from the Materials Project or the Crystallography Open Database and relaxing it with the learned potential PET-OMat"}, "values": {"filled_shells": {"La 5d": {"electrons_per_atom": 2.1, "centre_eV": -2.28, "lower_mark_eV": -7.3, "upper_mark_eV": -0.3}, "La 4f": {"electrons_per_atom": 0.2, "centre_eV": -1.8, "lower_mark_eV": -5.6, "upper_mark_eV": -0.3}, "Au 5d": {"electrons_per_atom": 9.5, "centre_eV": -5.25, "lower_mark_eV": -6.0, "upper_mark_eV": -4.1}, "Zn 3d": {"electrons_per_atom": 9.9, "centre_eV": -7.52, "lower_mark_eV": -7.8, "upper_mark_eV": -7.3}, "Ge 4s": {"electrons_per_atom": 1.5, "centre_eV": -8.65, "lower_mark_eV": -9.7, "upper_mark_eV": -3.9}, "Ge 4p": {"electrons_per_atom": 3.3, "centre_eV": -2.4, "lower_mark_eV": -5.6, "upper_mark_eV": -0.8}}, "states_at_the_fermi_level_per_eV_per_atom": 0.53, "mean_states_per_eV_per_atom_in_ranges_from_the_fermi_level": {"−1.5 to 0 eV": 0.6, "−0.3 to 0 eV": 0.45, "0 to 0.3 eV": 0.6, "0 to 1.5 eV": 0.45}, "shares_at_the_fermi_level_percent": {"La 5d": 65, "Ge 4p": 11, "La 4f": 4, "Au 5d": 3, "Ge 4s": 1, "the rest": 17}, "states_at_the_fermi_level_per_eV_per_atom_of_its_element": {"La 5d": 1.03, "La 4f": 0.069, "Au 5d": 0.083, "Zn 3d": 0.013, "Ge 4s": 0.01, "Ge 4p": 0.17}}, "ground_state": {"method": "r²SCAN", "program": "our DFT code", "energy_above_hull_meV_per_atom": 25, "magnetic_order": "ferromagnetic", "kind_of_order_is_decided_in_this_method": false}, "notes_on_the_results": {"notes": ["Within 1.5 eV of the Fermi level the density of states, per eV and atom and averaged over about 0.1 eV, is highest (1.16) at the upper end of that range. Within 1.5 eV of the Fermi level it is lowest (0.16) at +1.15 eV.", "The remaining notes are on the crystal's structure and ground state.", "The magnetic order is undecided, since the lowest states are too close to rank with confidence. DFT often gives a metal weak moments that the real one lacks, so this one's may not be real."]}, "run_times": {"this_property": ["Our DFT code, r²SCAN single point with density of states, 2 runs (6 atoms, 2,025-point k-mesh for the density of states, spin-polarised): 79 s (320 k-points) and 1.7 min (1,092 k-points) on 16 vCPUs (AMD EPYC)."]}}